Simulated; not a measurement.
{"formula": "Ba3CoNb2O9", "space_group": "P-3m1", "property": "Raman spectrum", "method": {"name": "harmonic modes at Γ, from force constants by displacements in r²SCAN+U", "program": "The DFT code, with our own scripts for the modes and their symmetries", "known_error": "In our tests on 11 magnets with a gap, ten of them with a U, half of 62 measured Raman lines were met within 1.2%, and nine in ten within 3.8%."}, "notes": ["Only a few kinds of bond are examined in naming a mode's motion, so it may also stretch others.", "The magnetic order has less symmetry than the atoms, and the modes are averaged over its domains, so any splitting that it causes is left out.", "Scattering by magnons is left out.", "The remaining notes are on the crystal's structure and ground state.", "In our tests on oxides, the gap in r²SCAN with a U missed measured ones by 0.5 eV on average, and was about as often too wide as too narrow.", "r²SCAN+U can choose the wrong magnetic order, or give one to a crystal that really has none."], "values": {"lines_allowed_by_symmetry": 9, "strongest_line_cm-1": null, "strongest_line_percent_of_area": null, "strongest_line_efficiency_1e-9_per_cm_per_sr": null, "total_efficiency_1e-9_per_cm_per_sr": null, "lines": [{"frequency_cm-1": 99, "symmetry": "Eg", "kinetic_energy_and_motion": "Ba 93%"}, {"frequency_cm-1": 102, "symmetry": "A1g", "kinetic_energy_and_motion": "Ba 94%"}, {"frequency_cm-1": 169, "symmetry": "Eg", "kinetic_energy_and_motion": "O 72%, Nb 23%"}, {"frequency_cm-1": 266, "symmetry": "A1g", "kinetic_energy_and_motion": "Nb 74%, O 21%"}, {"frequency_cm-1": 290, "symmetry": "Eg", "kinetic_energy_and_motion": "Nb 51%, O 48%"}, {"frequency_cm-1": 376, "symmetry": "Eg", "kinetic_energy_and_motion": "O 89%"}, {"frequency_cm-1": 428, "symmetry": "A1g", "kinetic_energy_and_motion": "O 84%"}, {"frequency_cm-1": 536, "symmetry": "Eg", "kinetic_energy_and_motion": "O 89%; stretches Nb–O"}, {"frequency_cm-1": 780, "symmetry": "A1g", "kinetic_energy_and_motion": "O 94%; stretches Nb–O"}], "optical_modes_by_where_symmetry_allows_them": {"Raman": "4A1g + 5Eg", "infrared": "7A2u + 9Eu", "neither Raman nor infrared": "2A1u + A2g"}}, "structure": {"cell": {"a": 5.783, "c": 7.114}, "sites": [["Ba", "1a", 0, 0, 0], ["Ba", "2d", "1/3", "2/3", 0.3357], ["Co", "1b", 0, 0, 0.5], ["Nb", "2d", "1/3", "2/3", 0.8227], ["O", "3e", 0.5, 0, 0], ["O", "6i", 0.1722, 0.8278, 0.6753]], "relaxed_in": "r²SCAN+U (U = 2.3 eV on Co)", "starting_structure": "a calculated one from the Materials Project"}, "ground_state": {"method": "r²SCAN+U", "program": "dft", "energy_above_hull_meV_per_atom": 0, "magnetic_order": "antiferromagnetic"}, "notes_on_the_results": {"notes": ["The lines' areas aren't calculated. The DFT code gives a magnet's only in a GGA, and in PBEsol without a U this one has no gap, or almost none.", "A separate calculation of its harmonic spectrum, by frozen waves, found no imaginary mode at its own wavevectors."]}, "run_times": {"this_property": ["r²SCAN+U finite-difference Γ-point phonons with their ground state (30 atoms, 36 k-points, spin-polarised): 14 min on 16 vCPUs (AMD EPYC).", "PBEsol single point (30 atoms, 24 k-points, spin-polarised): 28 s on 4 vCPUs (AMD EPYC).", "Together these used 3.8 vCPU-hours."]}}